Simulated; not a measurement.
{"formula": "Li2ZnN2H2", "space_group": "Pbcn", "property": "orbital make-up of the electronic states", "method": {"name": "r²SCAN, with Löwdin's projections of the states", "program": "our DFT code", "known_error": "In our tests on 61 crystals, our DFT code and VASP agreed within 0.05 eV on a centre and 1 point on a share nine times in ten, but another choice of orbitals often changes a share by 10 to 60% of itself, and typically moves a centre by 0.1 eV, or by 0.3 for an early metal's d and 0.7 for a metal's p."}, "notes": ["Our DFT code projects the states on free atoms' orbitals, made orthogonal by Löwdin's method, and our own script averages over energy, so counts and shares are approximate.", "A shell's centre is the mean energy of the middle 80% of its filled states, over all its element's atoms, and its marks are the means around their 10% and 90% points. Its count includes its share of the bonds, so a formally empty shell has one too.", "What a shell has below the lowest energy that is counted, as in the 2s bands of N, O and F, is left out, so its count can be short.", "In our tests against measurement (in arXiv:1505.05245 and arXiv:2007.11150), r²SCAN put the d states of Zn and Cd 1.6 to 3.2 eV too high.", "Energies are from the valence-band top, and states are counted down to −12 eV, or −17 for Zn 3d. A shell may have gaps between its marks, so its centre is a mean and needn't be a level. Weight in a distant band can pull a mark far out, and the centre too.", "The shares of the highest filled and the lowest empty state are means over any states that are degenerate with them. Those within 0.3 eV can differ, since a flatter band nearby can outweigh that state.", "The remaining notes are on the crystal's structure and ground state.", "The gap in r²SCAN is typically 20 to 30% too narrow, by our tests."], "caution": "Some of these results are doubtful; see the notes after them.", "structure": {"cell": {"a": 4.942, "b": 9.539, "c": 5.039}, "sites": [["Li", "4c", 0, 0.0058, 0.25], ["Li", "4c", 0, 0.25, 0.25], ["Zn", "4c", 0, 0.7366, 0.25], ["N", "8d", 0.2314, 0.1377, 0.0049], ["H", "8d", 0.1546, 0.4413, 0.4247]], "relaxed_in": "r²SCAN", "starting_structure": "a guess, made by putting other elements into another crystal's structure, and relaxing or resizing it with learned potentials"}, "values": {"filled_shells": {"Zn 3d": {"electrons_per_atom": 10.0, "centre_eV": -5.61, "lower_mark_eV": -6.4, "upper_mark_eV": -3.9}, "N 2p": {"electrons_per_atom": 4.8, "centre_eV": -2.88, "lower_mark_eV": -6.3, "upper_mark_eV": -0.7}, "H 1s": {"electrons_per_atom": 0.4, "centre_eV": -5.64, "lower_mark_eV": -6.8, "upper_mark_eV": -3.1}}, "shares_within_0.3_eV_of_the_valence_band_top_percent": {"N 2p": 87, "Zn 3d": 9, "the rest": 4}, "shares_within_0.3_eV_of_the_conduction_band_bottom_percent": {"N 2p": 9, "H 1s": 7, "the rest": 84}, "shares_of_the_highest_filled_state_percent": {"N 2p": 89, "Zn 3d": 9, "the rest": 3}, "shares_of_the_lowest_empty_state_percent": {"H 1s": 6, "N 2p": 4, "the rest": 89}}, "ground_state": {"method": "r²SCAN", "program": "our DFT code", "energy_above_hull_meV_per_atom": 0, "magnetic_order": "none"}, "notes_on_the_results": {"notes": ["The rest of the states lies in shells that aren't named, such as most elements' outer s, or in no orbital, as between the atoms. At the conduction-band bottom it is so large that the named shells are a poor description. Most metals' empty p shells aren't projected on, so their neighbours' counts and shares take in part of that weight."]}, "run_times": {"this_property": ["Our DFT code, r²SCAN single point with density of states (28 atoms, 75 k-points, 726-point k-mesh for the density of states): 10 s on 16 vCPUs (AMD EPYC)."]}}